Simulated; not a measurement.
{"formula": "Sr2ScGaSe5", "space_group": "Cmc2_1", "property": "effective masses", "method": {"name": "r²SCAN+rVV10 without spin–orbit coupling or phonons, as the bare bands' conductivity masses, averaged over each edge's carriers at 300 K", "program": "The DFT code and BoltzTraP2 26.3.1", "known_error": "In our tests against HSE06 with spin–orbit coupling, r²SCAN's mean masses were 8% off for the electrons of 12 semiconductors and 13% off for the holes of nine, which were mostly too light."}, "notes": ["A carrier's mass is the harmonic mean over directions.", "The distance to the next band is the least at one k-point, among the states within 0.1 eV of the edge.", "The remaining notes are on the crystal's structure and ground state.", "The gap in r²SCAN+rVV10 is typically 20 to 30% too narrow, by our tests."], "values": {"electron_mass_mₑ": 0.36, "electron_masses_by_direction_mₑ": {"along a": 0.19, "along c": 0.38, "along b": 2.3}, "electron_density_of_states_mass_mₑ": 0.47, "effective_density_of_conduction_states_at_300_K_per_cm3": 8e+18, "conduction_bottom_at": "Γ", "distance_to_the_next_conduction_band_eV": 0.09, "hole_mass_mₑ": 1.2, "hole_masses_by_direction_mₑ": {"along b": 0.71, "along a": 1.8, "along c": 2.0}, "hole_density_of_states_mass_mₑ": 1.5, "effective_density_of_valence_states_at_300_K_per_cm3": 4.6e+19, "valence_top_at": "Γ", "distance_to_the_next_valence_band_eV": 0.01}, "structure": {"cell": {"a": 4.007, "b": 18.112, "c": 12.685}, "sites": [["Sr", "4a", 0, 0.119, 0], ["Sr", "4a", 0, 0.1292, 0.3636], ["Sc", "4a", 0, 0.2091, 0.6585], ["Ga", "4a", 0, 0.4404, 0.2501], ["Se", "4a", 0, 0.0491, 0.6397], ["Se", "4a", 0, 0.2924, 0.0183], ["Se", "4a", 0, 0.3112, 0.3098], ["Se", "4a", 0, 0.3522, 0.679], ["Se", "4a", 0, 0.4982, 0.9126]], "relaxed_in": "r²SCAN+rVV10", "starting_structure": "a calculated one from the Alexandria database"}, "ground_state": {"method": "r²SCAN+rVV10", "program": "dft", "energy_above_hull_meV_per_atom": 8, "magnetic_order": "none"}, "run_times": {"this_property": ["r²SCAN+rVV10 single point with band energies, 6 runs (18 atoms, 20 k-points): from 15 s (bands at 28 k-points) to 2.1 min (bands at 320 k-points) on 16 vCPUs (AMD EPYC), summing to 6.8 min.", "BoltzTraP2, band interpolation and Boltzmann transport (18 atoms, 10 bands, 401 irreducible k-points): 10 s on 4 vCPUs (Intel Xeon).", "Together these used 1.8 vCPU-hours."]}}